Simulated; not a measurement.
{"formula": "Rb5UO6", "space_group": "C2/m", "property": "effective masses", "method": {"name": "r²SCAN without spin–orbit coupling or phonons, as the bare bands' conductivity masses, averaged over each edge's carriers at 300 K", "program": "The DFT code and BoltzTraP2 26.3.1"}, "notes": ["A carrier's mass is the harmonic mean over directions.", "The distance to the next band is the least at one k-point, among the states within 0.1 eV of the edge.", "The moments are held in their order, which a real crystal may have lost at 300 K. Another order, even of nearly the same energy, can halve or double a heavy mass.", "Values are capped at 50 mₑ. A heavier mass is only rough, and the interpolation's noise can make it far too light.", "In reality an actinide's 5f bands are much changed by spin–orbit coupling and by correlation, which are left out, so the figures for any edge that is made of them are only a rough guide.", "The remaining notes are on the crystal's structure and ground state.", "The ground state's two gaps alone don't show whether spin–orbit coupling has inverted the bands.", "By the formula's charges, its anions' p bands have holes, which r²SCAN tends to spread too far. A real crystal would probably trap those, on single anions or between two, and so have a wider gap.", "r²SCAN can choose the wrong magnetic order, or give one to a crystal that really has none."], "caution": "Some of these results are doubtful; see the notes after them.", "structure": {"cell": {"a": 6.788, "b": 11.608, "c": 6.719, "beta": 109.93}, "sites": [["Rb", "2a", 0, 0, 0], ["Rb", "4g", 0, 0.3302, 0], ["Rb", "4h", 0, 0.1658, 0.5], ["U", "2d", 0, 0.5, 0.5], ["O", "4i", 0.3236, 0, 0.6968], ["O", "8j", 0.1886, 0.3764, 0.6974]], "relaxed_in": "r²SCAN", "starting_structure": "a calculated one from the Alexandria database"}, "values": {"electron_mass_mₑ": 27, "electron_masses_by_direction_mₑ": {"at 2° from a": 9.9, "across that direction": "over 50"}, "electron_density_of_states_mass_mₑ": 12, "effective_density_of_conduction_states_at_300_K_per_cm3": 1e+21, "distance_to_the_next_conduction_band_of_its_spin_eV": 2.29, "hole_mass_mₑ": 8.7, "hole_masses_by_direction_mₑ": {"at 7° from the normal to the ab plane": 6.2, "along b": 10, "at 7° from a": 12}, "hole_density_of_states_mass_mₑ": 8.3, "effective_density_of_valence_states_at_300_K_per_cm3": 6e+20, "distance_to_the_next_valence_band_of_its_spin_eV": 0.0}, "ground_state": {"method": "r²SCAN", "program": "dft", "energy_above_hull_meV_per_atom": 39, "magnetic_order": "antiferromagnetic", "kind_of_order_is_decided_in_this_method": false}, "notes_on_the_results": {"notes": ["Electrons: 9.94 mₑ at 2° from a and 170 across that direction, with a harmonic mean of 26.7. Their density-of-states mass, with all bands and valleys, is 12.0 mₑ. At the edge's own wavevector, the next band of its spin lies 2.36 eV higher. Among the states within 0.1 eV of the edge, that vertical distance falls to about 2.29 eV.", "The gap of these bands, 0.22 eV, is well under HSE06's, 1.02, so their edges may be other states than the real ones, or have other shapes.", "The magnetic cell is twice as large as the crystal's primitive cell. That folds the bands, so the next band can be the same one, brought from another wavevector.", "The remaining notes are on the crystal's structure and ground state.", "The magnetic order is undecided, since the lowest states are too close to rank with confidence. Each spin is spread over several atoms or lies between them. The spin density's absolute value adds up to 1.21 μB per formula unit, and the moments within atomic spheres, without their signs, to 0.87. The state that counts as parallel spins has a net moment of 1.00 μB per formula unit."], "on_the_method": {"known_error": "We have no test on magnets or on bands as narrow as its electrons' and holes', whose masses depend strongly on the functional, and whose real carriers often hop as small polarons."}}, "run_times": {"this_property": ["r²SCAN single point with band energies (24 atoms, 96 k-points, bands at 34 k-points, spin-polarised): 4.7 min on 4 vCPUs (Intel Xeon).", "r²SCAN single point with band energies, 3 runs (24 atoms, 96 k-points, spin-polarised): from 2.0 min (bands at 212 k-points) to 3.0 min (bands at 320 k-points) on 16 vCPUs (Intel Xeon), summing to 7.8 min.", "BoltzTraP2, band interpolation and Boltzmann transport (24 atoms, 20 bands, 210 irreducible k-points): 8 s on 4 vCPUs (Intel Xeon).", "Together these used 2.4 vCPU-hours."]}}